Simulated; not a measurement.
{"formula": "La6SiP4", "space_group": "Cmcm", "property": "surface energy and work function", "of": {"face": "(1 0 0)", "termination": "La6SiP4, with La6SiP4 at 2.13 Å beneath it as cut"}, "method": {"name": "r²SCAN+rVV10 on a slab", "program": "dft", "known_error": "In our r²SCAN tests on four faces of Fe and Ni, work functions were 0.25 to 1.0 eV too low, and Fe's mean surface energy matched measurement; other magnets' are untested."}, "notes": ["The slab was started in the crystal's magnetic order, and no other was tried at the face.", "The surface stress is rough: in our test on one face of a metal, it went from 0.8 to 1.9 N/m with the mesh and the thickness.", "The cut breaks 10.7 La–P (2.97 to 3.02 Å) and 4.0 La–Si (3.05 to 3.24 Å) bonds per nm², for the two new faces together.", "The slab is bare and stoichiometric. A learned potential (PET-OMat) chose its cut and starting positions, from which r²SCAN+rVV10 relaxed it. A reconstruction may have been missed, and no other thickness was tried."], "caution": "The crystal's structure or ground state is in some doubt; see the notes after the results.", "values": {"surface_energy_J_per_m2": 1.36, "work_function_eV": 3.01, "tensile_surface_stress_averaged_over_directions_N_per_m": 0.4, "outer_atoms_move_out_from_slab_middle_A": {"La": {"least": -0.21, "greatest": 0.06}, "Si": -0.57, "P": -0.08}}, "structure": {"cell": {"a": 4.266, "b": 13.978, "c": 21.474}, "sites": [["La", "4a", 0, 0, 0], ["La", "4c", 0, 0.1813, 0.25], ["La", "8f", 0, 0.2751, 0.5828], ["La", "8f", 0, 0.4528, 0.1644], ["Si", "4c", 0, 0.8374, 0.25], ["P", "8f", 0, 0.0896, 0.1273], ["P", "8f", 0, 0.3623, 0.0431]], "relaxed_in": "r²SCAN+rVV10", "starting_structure": "a calculated one from the Alexandria database", "slab": {"atoms": 110, "thickness_A": 10.7, "surface_cell": {"a": 13.98, "b": 21.47, "gamma": 90.0}}}, "ground_state": {"method": "r²SCAN+rVV10", "program": "dft", "energy_above_hull_meV_per_atom": 3, "magnetic_order": "ferromagnetic", "kind_of_order_is_decided_in_this_method": false}, "notes_on_the_results": {"notes": ["The remaining notes are on the crystal's structure and ground state.", "The magnetic order is undecided, since a rougher run with opposed spins, which are slight within the atomic spheres, ended near or below parallel spins and wasn't followed up. DFT often gives a metal weak moments that the real one lacks, so this one's may not be real."]}, "run_times": {"this_property": ["The learned potential PET-OMat, first guess at the structure, which DFT may not use (22 atoms): 12 s on 4 vCPUs (AMD EPYC).", "The learned potential PET-OMat, screening and relaxations of candidate slabs, 4 runs: from 7 s (at most 96 atoms) to 5.3 min (at most 96 atoms, 13 faces) on 16 vCPUs, summing to 9.4 min.", "r²SCAN+rVV10 relaxation in a fixed cell, 3 runs (spin-polarised, cell with vacuum): from 3.8 min (22 atoms, 45 k-points, 5 steps) to 8.7 min (44 atoms, 27 k-points, 5 steps) on 16 vCPUs (Intel Xeon), summing to 19 min.", "r²SCAN+rVV10 relaxation in a fixed cell (110 atoms, 6 k-points, spin-polarised, cell with vacuum, 6 steps): 2.9 min on 32 vCPUs (AMD EPYC).", "r²SCAN+rVV10 single point, 8 runs (spin-polarised): from 4.7 min (22 atoms, 416 k-points) to 10 min (22 atoms, 372 k-points) on 16 vCPUs (Intel Xeon), summing to 59 min.", "Together these used 25 vCPU-hours.", "These runs were for 4 cuts of its faces together."]}}